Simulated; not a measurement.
{"step": "Ti(C6H6)(NH3)* → Ti(C6H6)* + NH3*", "abbreviations": {"C6H6": "benzene, C6H6"}, "face": "TiN(100)", "about": "Part of a network of reactions for the thermal atomic layer deposition of TiN on itself. The slab was cut from the crystal at rev-vdW-DF2's lattice (a = 4.230 Å), and is 6.4 Å thick, with its lowest 50% of atoms held and N and Ti outermost. In rev-vdW-DF2 it had the lowest surface energy of 6 endings with the film's own formula, of 6 low-index faces that aren't polar, each in its smallest cell. In rev-vdW-DF2's tests of this slab with Cl, CO and an adatom, a finer k-mesh than the energies' moved an energy of adsorption by up to 0.03 eV (1.4%), a wider cell (where the site was the same) by 0.010 eV (0.5%), and more held layers by 0.12 eV (6.2%), where the percentages are of those energies' mean size. Its low work function can bring the program's warning of density in the vacuum, but 7.5 Å more vacuum moved the energies of NH₃, NH₂ and Br by under 0.001 eV (0.1% of their binding). Vibrations are taken on a rigid slab, so by the reduced mass the stretch of a bond to one of its N, other than H's, can be a quarter or more too low.", "method": "Plane-wave PAW DFT in our DFT code. rev-vdW-DF2 made the structures and vibrations, from starts that learned potentials proposed, and r²SCAN+rVV10, optB88-vdW and RPBE are single points on those structures. optB88-vdW is close kin to rev-vdW-DF2, so their agreement shows little, and RPBE has no dispersion, so it binds large fragments too weakly. A star marks what is adsorbed. Each fragment is alone in its cell on a clean face, where a film that grows is crowded and rough. Energies are electronic, with no zero-point energy unless they say so. The slab is Ti48N48, with its lowest 48 atoms held, in a cell of 1.07 nm² by 25 Å, with a dipole correction. Its k-mesh is 2×2 shifted for structures and 3×3 for energies, which are extrapolated from a Gaussian smearing of 0.2 eV. Each energy had a search for lower electronic states. rev-vdW-DF2's also tested for a magnet, and the other methods have spin only where it found one. Wavenumbers are with the slab held still, so by the reduced mass the stretch of a bond to one of its atoms is too low, by up to about half where that atom is much the lighter. Reactants and products are each at their lowest found, and apart, from runs that aren't among those timed here. Atoms count as bonded within 1.22 times the sum of their covalent radii plus 0.1 Å, and hollows of different stacking aren't told apart.", "search": "The learned potential PET-MAD began 18 scans and 40 guesses with the bonds half made, and refined the lowest, which it also tried at 24 other places. Another learned potential climbed from 32 copies of the lowest tops. DFT tried 3 of the lowest paths, and a lower one may exist. Moves between sites and conformers are taken to be faster than the step. One calculator jumped between all these structures, which is the likely cause of any warning on its trajectory's energy.", "known_errors": ["Against 15 barriers of small molecules on Ru, Rh, Ir and NiAl, derived from measurements (three are those of functionals that match molecular beams, one of them RPBE), the mean absolute error was 0.41 eV (46% of the mean size) in rev-vdW-DF2, 0.50 (55%) in r²SCAN+rVV10, 0.35 (39%) in optB88-vdW and 0.16 (18%) in RPBE. On average rev-vdW-DF2 put the 7 from the gas 0.56 eV (77%) too low, the 5 splittings on the surface 0.29 eV (31%) too low and the 3 recombinations 0.28 eV (22%) too high. In rev-vdW-DF2, 29 differences between them of over 0.2 eV (0.87 on average) were 58% off, and 86% had the right sign. So rev-vdW-DF2 missed our pass mark (0.2 eV and 25%, with differences under 50% off and 85% right in sign). RPBE met it. Trends between faces are barely tested. No measured case had a halogen, a precursor or a large ligand, or was on Mo or a silicide.", "In all 26 whole reactions that were checked against tabulated enthalpies (of metal halides, carbonyls and RuO₄), all four methods put the way from the gaseous precursor to the film too far uphill, by a mean 1.6 to 1.9 eV a molecule (47% to 57% of the mean size). Their spread doesn't show this error, and how it's shared among the steps is unknown.", "A random 162 steps were searched again on PET-MAD alone, about three times as hard and from another seed. In rev-vdW-DF2 its top was over 0.1 eV lower (about 14% of a typical barrier) in 24, and that much higher in 11. Only 10 of the lower ones were converged saddles that lead to the products, and those were at most 0.5 eV lower.", "As a test of the program alone, VASP made r²SCAN+rVV10 single points on the same structures for 1099 steps of smaller fragments without spin. Its barriers differed from our DFT code's by a mean 0.004 eV (0.6% of their mean size), and by at most 0.03."], "outcome": "The top is a saddle that was converged on DFT's forces, with a negative curvature along its mode. DFT relaxations from its two sides gave the structures before and after it. Those could stop at 0.05 eV/Å, so either may be a shelf and no true minimum.", "top_above_the_reactants_eV": {"rev-vdW-DF2": 0.27, "r²SCAN+rVV10": 0.26, "optB88-vdW": 0.22, "RPBE": 0.13, "range": "0.14 eV, 64% of their mean size (0.05 eV without RPBE)"}, "reaction_energy_eV": {"rev-vdW-DF2": 0.11, "r²SCAN+rVV10": 0.12, "optB88-vdW": 0.06, "RPBE": -0.18, "range": "0.30 eV, 255% of their mean size (0.06 eV without RPBE)", "signs": "differ, but only by RPBE's"}, "rates": {"about": "By transition-state theory, at kT/h over the highest in free energy of the top and the two sides, with no tunnelling, diffusion or count of equivalent paths. Where two fragments meet, a constant is per site, and is to be multiplied by both coverages. The adsorbate's atoms vibrate harmonically on a rigid slab, with imaginary modes and those under 50 cm⁻¹ raised to that, which understates the entropy of what is loosely bound.", "°C": [200, 300, 400], "forward": {"rev-vdW-DF2_zero_point_change_to_the_top_eV": 0.01, "rev-vdW-DF2_prefactor_over_the_top_at_300_°C_per_s": "3.1e+12", "log10_rate_constant_per_s": {"rev-vdW-DF2": [9.6, 10.1, 10.5], "r²SCAN+rVV10": [9.6, 10.1, 10.5], "optB88-vdW": [10.1, 10.5, 10.8], "RPBE": [11.0, 11.3, 11.5], "range": [1.4, 1.2, 1.0], "range_without_RPBE": [0.5, 0.4, 0.3]}}, "backward": {"rev-vdW-DF2_zero_point_change_to_the_top_eV": -0.02, "rev-vdW-DF2_prefactor_over_the_top_at_300_°C_per_s": "3.2e+11", "log10_rate_constant_per_s": {"rev-vdW-DF2": [10.1, 10.3, 10.5], "r²SCAN+rVV10": [10.3, 10.5, 10.7], "optB88-vdW": [10.1, 10.3, 10.5], "RPBE": [8.5, 9.0, 9.4], "range": [1.8, 1.5, 1.3], "range_without_RPBE": [0.2, 0.2, 0.2]}}}, "in_rev-vdW-DF2": {"apart": {"Ti(C6H6)(NH3)*": "Ti to 1 N and 4 Ti; C to 1 Ti; N to 1 Ti", "Ti(C6H6)*": "Ti to 1 N and 4 Ti", "NH3*": "N to 1 Ti"}, "along_the_path": {"before": {"eV_against_the_top_on_the_structures_mesh": -0.27, "parting_Ti1–N14_Å": 2.31, "bonded": "Ti to 1 N and 4 Ti; C to 1 Ti; N to 1 Ti"}, "top": {"eV_against_the_top_on_the_structures_mesh": 0.0, "parting_Ti1–N14_Å": 3.12, "bonded": "Ti to 1 N and 4 Ti; N to 1 Ti"}, "after": {"eV_against_the_top_on_the_structures_mesh": -0.06, "parting_Ti1–N14_Å": 3.69, "bonded": "Ti to 2 N and 2 Ti; N to 1 Ti"}}, "at_the_top": {"bonds_to_the_slab_Å": {"Ti1–N(s)": [1.96], "Ti1–Ti(s)": [2.62, 2.77, 3.34, 3.41], "N14–Ti(s)": [2.31]}, "own_bonds_Å": {"Ti1–C2": 2.23, "Ti1–C4": 2.35, "C2–C4": 1.41, "Ti1–C6": 2.27, "C4–C6": 1.42, "Ti1–C8": 2.31, "C6–C8": 1.45, "Ti1–C10": 2.35, "C8–C10": 1.41, "Ti1–C12": 2.2, "C2–C12": 1.46, "C10–C12": 1.43}, "bader_charge_e": 0.3, "bader_charges_e": {"Ti1": 1.19, "C2": -0.18, "C4": -0.13, "C6": -0.2, "C8": -0.16, "C10": -0.1, "C12": -0.23, "N14": -1.1}, "work_function_eV": {"clean": 3.17, "with_it": 3.14}, "d_band_centre_of_the_bonded_atoms_when_clean_eV": 0.79, "largest_move_of_a_slab_atom_Å": 0.16, "wavenumbers_cm-1": "38 58 78 97 108 143 156 163 181 284 325 339 367 382 406 476 516 575 590 596 707 733 753 760 840 863 928 951 978 1002 1076 1105 1114 1118 1290 1325 1387 1393 1415 1447 1569 1581 3037 3062 3091 3093 3102 3110 3277 3375 3429", "structure_Å": "Ti1 0.00 0.00 1.87; C2 -1.09 1.17 3.42; H3 -1.38 2.22 3.40; C4 0.09 0.77 4.09; H5 0.75 1.54 4.51; C6 0.56 -0.57 4.00; H7 1.49 -0.87 4.48; C8 -0.35 -1.58 3.51; H9 -0.06 -2.63 3.56; C10 -1.63 -1.21 3.06; H11 -2.30 -1.98 2.68; C12 -1.97 0.17 2.84; H13 -2.98 0.44 2.54; N14 2.92 1.05 2.25; H15 2.66 0.18 2.75; H16 3.93 1.18 2.32; H17 2.46 1.83 2.73; Ti(s) 1.01 -1.64 -0.12; Ti(s) 0.08 2.69 -0.11; Ti(s) 2.65 0.99 -0.05; Ti(s) -1.71 0.18 -0.11; N(s) 0.51 0.53 0.05"}}, "doubts": ["Some of these results are doubtful; see the notes after them."], "notes_on_the_results": {"doubts": ["On a rigid slab the saddle has no imaginary mode, so its lowest one is left out of the rates."]}, "run_times": ["a search for a fragment's poses with the learned potential PET-MAD (113 atoms): 904 s on 16 vCPUs (AMD EPYC).", "a search for a step's saddles with the learned potential PET-MAD (113 atoms): 1,973 s on 16 vCPUs (AMD EPYC).", "rev-vdW-DF2 search for a saddle and its ends in our DFT code, with the learned potential PET-MAD choosing the steps, 2 runs (113 atoms): 271 to 5,178 s each on 16 vCPUs (AMD EPYC, Intel Xeon).", "rev-vdW-DF2 relaxation of a slab in our DFT code (96 atoms): 72 s on 16 vCPUs (Intel Xeon).", "rev-vdW-DF2 single point on a slab in our DFT code, with a search for lower electronic states, 3 runs (96 to 113 atoms): 53 to 1,045 s each on 16 vCPUs (AMD EPYC, Intel Xeon).", "r²SCAN+rVV10 single point on a slab in our DFT code, with a search for lower electronic states, 2 runs (96 to 113 atoms): 141 to 381 s each on 16 vCPUs (AMD EPYC, Intel Xeon).", "optB88-vdW single point on a slab in our DFT code, with a search for lower electronic states, 2 runs (96 to 113 atoms): 53 to 118 s each on 16 vCPUs (AMD EPYC, Intel Xeon).", "RPBE single point on a slab in our DFT code, with a search for lower electronic states, 2 runs (96 to 113 atoms): 59 to 125 s each on 16 vCPUs (AMD EPYC, Intel Xeon).", "searches for saddles and their ends with a learned potential, and not DFT (113 atoms): 38 s on one shared H100.", "rev-vdW-DF2 force constants of an adsorbate by finite differences in our DFT code, 3 runs (113 atoms): 597 to 1,425 s each on 16 vCPUs (AMD EPYC, Intel Xeon)."]}